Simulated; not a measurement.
{"formula": "KIn3Cr2O8(OH)6", "space_group": "R-3m", "property": "surface energy and band edges", "of": {"face": "(0 0 0 1)", "terminations": ["O, with K at 1.33 Å, Cr at 1.62 Å, 3 O at 2.20 Å and 3 H at 3.36 Å beneath it as cut", "O, with Cr at 1.62 Å, 3 O at 2.20 Å and 3 H at 3.36 Å beneath it as cut"]}, "method": {"name": "r²SCAN on a slab", "program": "dft"}, "notes": ["The cut isn't flat, but goes round some atoms.", "The cut breaks 11.3 K–O (2.91 to 3.10 Å) bonds per nm², besides 11.3 H···O (2.00 Å) hydrogen bonds, for the two new faces together.", "The slab's two sides differ, so its energy and stress are their means, and any pair of numbers is in the order of the terminations.", "The slab is bare and stoichiometric. A learned potential (PET-OMat) chose its cut.", "The remaining notes are on the crystal's structure and ground state.", "In a chromate or an alkali metal's vanadate, the gap in r²SCAN can be too wide, as four were by 15 to 23% in our tests."], "caution": "Some of these results are doubtful; see the notes after them.", "values": {"mean_surface_energy_J_per_m2": null, "ionisation_energy_eV": null, "electron_affinity_eV": null}, "structure": {"cell": {"a": 7.824, "c": 17.673}, "sites": [["K", "3a", 0, 0, 0], ["In", "9d", 0.5, 0, 0.5], ["Cr", "6c", 0, 0, 0.3169], ["O", "6c", 0, 0, 0.4087], ["O", "18h", 0.1139, 0.8861, 0.7157], ["O", "18h", 0.127, 0.873, 0.1327], ["H", "18h", 0.1385, 0.8615, 0.5519]], "relaxed_in": "r²SCAN", "starting_structure": "a calculated one from the Materials Cloud three-dimensional crystals database, as copied in the data set Massive Atomic Diversity", "slab": {"atoms": 78, "thickness_A": 17.7, "surface_cell": {"a": 7.82, "b": 7.82, "gamma": 120.0}}}, "ground_state": {"method": "r²SCAN", "program": "dft", "energy_above_hull_meV_per_atom": 0, "magnetic_order": "none"}, "notes_on_the_results": {"notes": ["As cut, the slab seems to have an electric field inside, from a polar cut or from charge that passes between its sides, and it wasn't relaxed. Another termination of this face needn't have one. Such a field tilts a slab's levels, and makes its energy depend on its thickness. So its figures are unreliable, and none is given as a value."], "on_the_method": {"known_error": "None applies, since it gives no value."}}, "run_times": {"this_property": ["The learned potential PET-OMat, first guess at the structure, which DFT may not use (26 atoms): 20 s on 4 vCPUs (AMD EPYC).", "The learned potential PET-OMat, screening and relaxations of candidate slabs, 7 runs: from 8 s (at most 128 atoms) to 11 min (at most 128 atoms, 8 faces) on 16 vCPUs, summing to 32 min.", "r²SCAN single point, 17 runs: from 13 s (26 atoms, 42 k-points) to 24 min (208 atoms, 28 k-points, cell with vacuum) on 16 vCPUs (Intel Xeon), summing to 58 min.", "r²SCAN single point, 3 runs: from 19 s (26 atoms, 45 k-points) to 64 s (52 atoms, 4 k-points, cell with vacuum) on 4 vCPUs (Intel Xeon), summing to 1.8 min.", "r²SCAN relaxation in a fixed cell, 3 runs (cell with vacuum): from 44 s (52 atoms, 9 k-points, 6 steps) to 2.2 min (78 atoms, 6 k-points, 10 steps) on 16 vCPUs (Intel Xeon), summing to 4.7 min.", "r²SCAN single point with band energies (78 atoms, 9 k-points, bands at 16 k-points, cell with vacuum): 90 s on 16 vCPUs (Intel Xeon).", "r²SCAN single point with band energies (26 atoms, 3×3×3 k-mesh, bands at 1 k-point): 12 s on 4 vCPUs (Intel Xeon).", "HSE06 single point with band energies (26 atoms, 3×3×3 k-mesh, bands at 2 k-points): 32 s on 16 vCPUs (Intel Xeon).", "HSE06 single point (52 atoms, 4 k-points, cell with vacuum): 96 s on 16 vCPUs (Intel Xeon).", "Together these used 26 vCPU-hours.", "These runs were for 5 cuts of its faces together."]}}